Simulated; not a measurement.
{"material": "amorphous SiO₂/largely crystalline HfO₂ with an oxide layer of 50% B and 50% Mo", "family": "dipole layers between amorphous silica and largely crystalline hafnia", "design": {"dopant": "Mo", "codopant": "B", "share": 50}, "added_cations_1e14_per_cm2": {"B": 3.63, "Mo": 3.63}, "method": "Learned potentials made this structure. NEP89 quenched the two films, and PET-MAD relaxed them, and then, with every mass set to 25 u, melted the middle of the stack at 5000 K, held it at 3200 K for 4.5 ps, cooled it to 1400 K in 9 ps and then to 100 K, and relaxed it. r²SCAN at 500 eV (PAW, Γ point, dipole correction) then relaxed it for up to 12 steps, towards 0.12 eV/Å. Atoms tagged 0 stayed where the potentials put them, and those tagged 2 moved as one body. The undoped stacks' and crystalline oxides' values were calculated beforehand in the DFT code, with the same PAW files. A threshold shift is the vacuum step of a blank, which is the same stack with a layer of HfO₂, less this stack's.", "check_against_measurements": "This method missed its check: for six elements, differences between mean shifts were 0.32 V off, where 0.25 was allowed and predicting no change gives 0.44. That supports a large change's direction, and not its size. The other quantities are unchecked. No measured shift was compared for B. No measured shift was compared for Mo.", "limits": "There is no silicon channel, gate metal or fixed charge, and the layer was put at the interface by hand. The potentials have no explicit long-range electrostatics. PET-MAD's energies favour large dipoles more than r²SCAN's do, so it probably exaggerates differences between layers. The slab's free faces can set its gap. The melt's height is fixed by an assumed volume for each oxide, which the added thickness mostly repeats.", "note": "This is one small glass. Its step scatters from glass to glass by 0.6 to 1.2 V, depending on the layer, so only the mean of many is a prediction. A state's shares are as the DFT code divides it among the atoms, and another division would give other shares.", "zero_of_the_shifts": "The blank only adds HfO₂ to HfO₂, which should shift nothing, yet its vacuum step lies 0.26 ± 0.05 V from that of the stack with no layer, for an unknown cause. So the zero of these shifts is unsure by about that much, and those from the blank were mostly more negative than the measured ones. This layer's mean shift is negative from the blank and positive from the stack with no layer, so the calculation doesn't show which way it moves a threshold.", "threshold_shift_of_all_cells_V": {"mean": -0.224, "standard_error": 0.072, "cells": 122, "mean_from_the_stack_with_no_layer": 0.048}, "r2SCAN": {"vacuum_step_hafnia_less_silica_eV": -0.067, "slab_gap_eV": 0.833, "highest_filled_state_shares": {"Si": 0.0, "O": 0.92, "Hf": 0.05, "Mo": 0.0, "B": 0.02}, "lowest_empty_state_shares": {"Si": 0.02, "O": 0.38, "Hf": 0.0, "Mo": 0.58, "B": 0.01}, "threshold_shift_V": -1.549, "largest_force_left_eV_per_angstrom": 0.421, "dopants": {"B": {"effective_coordination_number": 2.94, "oxygen_bond_angstrom": 1.372, "share_of_its_oxygens_on_Si": 0.33, "share_of_its_oxygens_on_Hf": 0.5}, "Mo": {"effective_coordination_number": 3.73, "oxygen_bond_angstrom": 1.773, "share_of_its_oxygens_on_Si": 0.19, "share_of_its_oxygens_on_Hf": 0.44}}, "Si_O_Si_bridges": 44, "oxygens_on_one_Si": 8, "O_O_bonds": 0}, "structure_from_the_learned_potentials": {"cell_angstrom": [10.5, 10.5, 30.0], "elements": "Si O Si O O O O O O Si O O O O Si Si O Si O Si O O O O Si O Si Si O O Si O O Si Si Si O O O Si O Si O O O Si Si Si Si O O O O O O O O O O O Si Si O O Si O O Si O O O O Hf O O O O O O O O O O O Hf Hf Hf O Hf O O O O O Hf Hf O O Hf O Hf O O O Hf O O O O Hf Hf O O Hf O O O O Hf Hf O O Hf Hf O O Hf O O Hf O O O Hf Hf O O O Hf O Hf O Hf O Mo O Mo O O O O Mo O O O Mo O O B O O B O B B O O O O O", "tags": "11101010110010101110000110000110000010011010110111100110111000100001110011112122211211121222111221212222121122212221211121121112211112211221222211111111111111111111111111", "positions_angstrom": [[6.752, 2.307, 14.568], [10.334, 1.057, 10.425], [2.659, 9.661, 11.413], [9.895, 1.526, 6.333], [5.502, 4.254, 12.328], [2.95, 8.216, 5.611], [1.025, 5.469, 14.193], [3.954, 6.67, 9.035], [0.388, 1.674, 13.049], [0.026, 0.547, 11.962], [7.539, 0.433, 5.564], [5.524, 9.154, 5.536], [0.841, 6.738, 12.107], [8.316, 4.594, 7.976], [8.017, 9.502, 11.566], [4.426, 3.384, 8.858], [3.3, 2.906, 12.705], [7.197, 4.592, 9.174], [3.566, 0.517, 11.496], [0.412, 2.685, 6.876], [1.203, 8.597, 7.522], [1.874, 0.763, 8.5], [1.94, 2.366, 6.459], [7.068, 6.089, 9.848], [8.109, 6.363, 11.068], [10.326, 4.081, 6.311], [7.068, 9.426, 6.006], [8.041, 10.284, 8.605], [0.317, 2.795, 8.504], [5.236, 8.476, 10.485], [3.362, 2.139, 11.296], [9.375, 7.399, 7.556], [2.1, 6.208, 7.105], [9.219, 7.242, 5.939], [4.06, 9.236, 6.265], [2.875, 1.327, 7.31], [0.509, 4.35, 12.31], [3.12, 4.274, 8.53], [8.546, 5.795, 5.614], [7.078, 3.995, 12.098], [6.648, 9.783, 12.442], [1.636, 7.568, 6.332], [8.13, 7.906, 11.554], [5.764, 4.244, 8.505], [7.415, 3.628, 10.514], [4.436, 3.813, 13.479], [8.265, 1.59, 6.441], [4.12, 8.266, 9.286], [0.402, 6.672, 10.541], [4.511, 2.781, 10.362], [7.677, 10.126, 10.139], [0.289, 7.352, 5.406], [3.415, 0.221, 6.266], [9.512, 5.89, 10.439], [2.797, 8.963, 9.956], [9.588, 9.929, 8.27], [7.828, 5.422, 12.35], [7.524, 2.906, 13.23], [9.168, 10.262, 12.354], [7.849, 1.303, 8.02], [10.303, 8.498, 8.319], [2.657, 5.803, 8.58], [1.504, 5.921, 9.674], [7.112, 9.356, 7.638], [8.732, 4.411, 6.432], [4.313, 8.902, 7.816], [8.168, 8.371, 5.404], [0.975, 1.726, 9.489], [1.176, 9.924, 11.89], [0.075, 8.125, 9.875], [4.19, 2.051, 7.956], [7.878, 3.098, 5.94], [4.179, 9.861, 19.126], [8.33, 4.784, 17.084], [9.96, 1.184, 18.894], [9.398, 7.159, 15.855], [0.742, 4.267, 24.595], [7.66, 0.808, 17.489], [4.244, 4.268, 24.595], [0.744, 9.517, 24.595], [9.496, 1.858, 22.586], [4.204, 0.742, 20.999], [9.174, 6.513, 18.753], [7.744, 9.516, 24.594], [7.538, 10.027, 19.053], [4.172, 4.922, 18.974], [5.974, 7.336, 20.438], [4.245, 9.516, 24.595], [2.476, 7.347, 20.417], [5.995, 9.834, 22.775], [5.992, 1.86, 22.586], [9.495, 9.833, 22.774], [7.809, 0.79, 20.746], [4.232, 8.468, 20.649], [2.569, 5.296, 15.794], [2.493, 8.366, 24.166], [4.241, 7.076, 24.533], [3.812, 4.545, 17.091], [9.495, 3.116, 24.168], [6.813, 0.68, 14.404], [4.244, 5.701, 23.065], [7.746, 4.267, 24.596], [7.746, 7.075, 24.536], [4.246, 1.826, 24.542], [9.34, 7.593, 20.489], [2.494, 4.585, 22.777], [2.424, 8.719, 18.917], [0.683, 8.439, 20.655], [9.495, 4.58, 22.773], [5.994, 3.116, 24.168], [9.495, 8.365, 24.166], [7.652, 3.321, 20.673], [0.744, 7.074, 24.539], [4.246, 0.454, 23.07], [2.488, 7.112, 22.581], [2.544, 5.975, 19.022], [0.745, 1.826, 24.541], [9.766, 4.135, 19.585], [7.781, 4.731, 19.177], [0.706, 10.021, 19.137], [2.496, 1.864, 22.587], [5.735, 0.68, 19.08], [9.538, 2.16, 20.458], [2.494, 3.118, 24.17], [0.78, 0.768, 20.978], [7.614, 8.572, 20.77], [2.581, 1.951, 20.509], [5.996, 4.584, 22.777], [5.995, 7.109, 22.583], [6.027, 2.085, 20.395], [9.359, 9.103, 18.996], [0.57, 5.775, 20.851], [4.292, 5.956, 20.938], [7.746, 0.451, 23.068], [0.744, 5.703, 23.065], [7.774, 6.012, 20.884], [2.377, 9.786, 14.707], [7.744, 1.825, 24.537], [0.746, 0.453, 23.068], [1.962, 2.402, 10.561], [7.746, 5.7, 23.066], [9.498, 7.109, 22.583], [5.994, 8.366, 24.165], [2.495, 9.837, 22.778], [9.64, 5.97, 17.031], [5.997, 8.685, 18.814], [5.096, 8.366, 12.422], [3.277, 8.486, 12.404], [7.28, 2.637, 16.026], [5.508, 6.846, 12.898], [5.214, 2.786, 14.463], [0.605, 3.334, 13.967], [2.516, 0.768, 18.967], [0.953, 9.713, 17.054], [3.942, 9.781, 17.029], [2.454, 9.128, 16.264], [2.608, 7.303, 16.049], [1.878, 3.25, 15.17], [0.384, 4.531, 20.295], [6.871, 2.925, 18.378], [5.199, 9.385, 14.082], [6.236, 10.197, 13.766], [9.705, 3.504, 14.858], [0.808, 5.588, 12.861], [7.265, 2.081, 17.302], [1.129, 3.416, 20.586], [3.78, 5.052, 14.209], [0.748, 5.225, 16.904], [4.24, 3.177, 20.004], [6.017, 5.795, 18.96]]}, "structure_after_r2SCAN": {"cell_angstrom": [10.5, 10.5, 30.0], "elements": "Si O Si O O O O O O Si O O O O Si Si O Si O Si O O O O Si O Si Si O O Si O O Si Si Si O O O Si O Si O O O Si Si Si Si O O O O O O O O O O O Si Si O O Si O O Si O O O O Hf O O O O O O O O O O O Hf Hf Hf O Hf O O O O O Hf Hf O O Hf O Hf O O O Hf O O O O Hf Hf O O Hf O O O O Hf Hf O O Hf Hf O O Hf O O Hf O O O Hf Hf O O O Hf O Hf O Hf O Mo O Mo O O O O Mo O O O Mo O O B O O B O B B O O O O O", "tags": "11101010110010101110000110000110000010011010110111100110111000100001110011112122211211121222111221212222121122212221211121121112211112211221222211111111111111111111111111", "positions_angstrom": [[6.823, 2.158, 14.53], [10.376, 1.01, 10.44], [2.75, 9.693, 11.456], [9.895, 1.526, 6.333], [5.578, 4.062, 12.308], [2.95, 8.216, 5.611], [1.299, 5.554, 14.119], [3.954, 6.67, 9.035], [0.38, 1.729, 13.015], [0.074, 0.532, 11.994], [7.539, 0.433, 5.564], [5.524, 9.154, 5.536], [1.067, 6.85, 12.062], [8.316, 4.594, 7.976], [8.004, 9.511, 11.587], [4.426, 3.384, 8.858], [3.313, 2.886, 12.72], [7.21, 4.55, 9.185], [3.64, 0.546, 11.457], [0.412, 2.685, 6.876], [1.203, 8.597, 7.522], [1.874, 0.763, 8.5], [1.94, 2.366, 6.459], [7.112, 6.029, 9.896], [8.088, 6.322, 11.165], [10.326, 4.081, 6.311], [7.068, 9.426, 6.006], [8.041, 10.284, 8.605], [0.317, 2.795, 8.504], [5.294, 8.494, 10.437], [3.379, 2.154, 11.294], [9.375, 7.399, 7.556], [2.1, 6.208, 7.105], [9.219, 7.242, 5.939], [4.06, 9.236, 6.265], [2.875, 1.327, 7.31], [0.784, 4.456, 12.212], [3.12, 4.274, 8.53], [8.546, 5.795, 5.614], [7.149, 3.842, 12.082], [6.622, 9.968, 12.366], [1.636, 7.568, 6.332], [7.88, 7.883, 11.657], [5.764, 4.244, 8.505], [7.478, 3.548, 10.477], [4.525, 3.704, 13.494], [8.265, 1.59, 6.441], [4.132, 8.264, 9.285], [0.457, 6.739, 10.565], [4.517, 2.802, 10.355], [7.72, 10.088, 10.135], [0.289, 7.352, 5.406], [3.415, 0.221, 6.266], [9.548, 5.992, 10.612], [2.832, 8.946, 10.012], [9.588, 9.929, 8.27], [7.847, 5.292, 12.383], [7.589, 2.684, 13.147], [9.243, 10.156, 12.346], [7.849, 1.303, 8.02], [10.303, 8.498, 8.319], [2.657, 5.803, 8.58], [1.458, 5.942, 9.616], [7.112, 9.356, 7.638], [8.732, 4.411, 6.432], [4.313, 8.902, 7.816], [8.168, 8.371, 5.404], [0.98, 1.724, 9.497], [1.28, 9.952, 11.968], [0.069, 8.17, 9.883], [4.19, 2.051, 7.956], [7.878, 3.098, 5.94], [4.484, 9.944, 19.039], [8.562, 4.776, 16.966], [10.288, 1.278, 18.746], [9.45, 7.158, 15.636], [1.04, 4.353, 24.456], [7.993, 0.855, 17.374], [4.541, 4.353, 24.456], [1.041, 9.602, 24.457], [9.793, 1.944, 22.447], [4.494, 0.811, 20.852], [9.383, 6.61, 18.573], [8.041, 9.601, 24.456], [7.835, 10.068, 18.935], [4.458, 4.982, 18.866], [6.273, 7.399, 20.305], [4.542, 9.602, 24.457], [2.778, 7.428, 20.278], [6.292, 9.919, 22.637], [6.29, 1.946, 22.447], [9.792, 9.918, 22.636], [8.129, 0.868, 20.6], [4.533, 8.544, 20.536], [2.784, 5.368, 15.787], [2.79, 8.451, 24.028], [4.538, 7.161, 24.394], [4.035, 4.535, 17.004], [9.792, 3.202, 24.029], [6.794, 0.511, 14.531], [4.542, 5.786, 22.926], [8.044, 4.352, 24.457], [8.044, 7.16, 24.397], [4.543, 1.912, 24.404], [9.647, 7.666, 20.352], [2.791, 4.671, 22.638], [2.746, 8.791, 18.759], [0.992, 8.53, 20.508], [9.792, 4.666, 22.634], [6.292, 3.201, 24.03], [9.792, 8.451, 24.028], [7.923, 3.405, 20.57], [1.042, 7.16, 24.401], [4.543, 0.54, 22.931], [2.786, 7.197, 22.443], [2.85, 6.069, 18.865], [1.042, 1.911, 24.403], [10.044, 4.219, 19.476], [8.052, 4.775, 19.073], [1.016, 10.103, 18.998], [2.793, 1.949, 22.449], [6.062, 0.724, 18.968], [9.833, 2.22, 20.316], [2.792, 3.203, 24.032], [1.072, 0.86, 20.831], [7.919, 8.647, 20.629], [2.872, 2.033, 20.379], [6.293, 4.669, 22.639], [6.292, 7.195, 22.445], [6.324, 2.147, 20.274], [9.677, 9.172, 18.848], [0.854, 5.874, 20.69], [4.575, 6.032, 20.793], [8.043, 0.536, 22.93], [1.041, 5.788, 22.927], [8.076, 6.096, 20.741], [2.821, 9.853, 14.604], [8.042, 1.91, 24.399], [1.043, 0.539, 22.93], [1.981, 2.402, 10.55], [8.044, 5.786, 22.928], [9.795, 7.194, 22.445], [6.292, 8.452, 24.027], [2.793, 9.923, 22.64], [9.785, 6.04, 16.863], [6.288, 8.728, 18.689], [5.252, 8.22, 12.338], [3.487, 8.563, 12.428], [7.439, 2.628, 15.906], [5.396, 6.59, 12.505], [5.279, 2.615, 14.422], [0.734, 3.434, 13.87], [2.818, 0.844, 18.837], [1.295, 9.796, 16.898], [4.3, 9.883, 16.919], [2.825, 9.206, 16.177], [2.974, 7.378, 15.965], [1.908, 3.315, 15.152], [0.686, 4.624, 20.137], [7.172, 2.952, 18.276], [5.751, 8.831, 14.092], [6.416, 10.001, 13.794], [9.782, 3.764, 14.618], [1.083, 5.677, 12.798], [7.537, 2.103, 17.206], [1.488, 3.542, 20.375], [3.971, 4.998, 14.201], [0.938, 5.39, 16.784], [4.543, 3.238, 19.882], [6.298, 5.839, 18.833]]}, "run_times": ["melt and quench of 2 cells with the learned potential PET-MAD, 64 runs (170 atoms): 2,168 to 5,358 s each on 4 vCPUs (AMD EPYC, Intel Xeon).", "r²SCAN relaxation, 128 runs (170 atoms): 112 to 1,341 s each on 16 vCPUs (AMD EPYC, Intel Xeon).", "HSE06 single point, 4 runs (170 atoms): 652 to 922 s each on 16 vCPUs (AMD EPYC, Intel Xeon)."]}